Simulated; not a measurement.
{"property": "migration barrier of a dopant or an impurity", "host": "ZnS", "host_structure": "zinc-blende", "guest": "Ge", "defect": "interstitial Ge", "charge": 0, "unpaired_electrons": 0, "choice_of_charge": "A rough first look in r²SCAN tried the charges +4, +2 and 0. This one was taken as the lowest of those over part of the gap. It needn't be the stable one at a given Fermi level.", "definition": "The highest point of the lowest path that was found on which the guest can travel without end in at least one direction, counted from the defect's lowest form (a form is a relaxed local minimum), at a fixed charge and spin. As for diffusion in equilibrium, the path needn't pass through that form, though a guest that starts there has to get out of it first. The guest may take a host atom's site while that atom stays beside it (within 3.3 Å for the lowest form, unless the path has a lower one, and about 4.7 Å on the way, or 0.3 Å more in the larger cell). It leaves out the energy to form the defect, and any trapping at others.", "method": "Plane-wave PAW DFT in our DFT code, on the host's r²SCAN lattice, with the supercell fixed and all atoms free. Forms were relaxed from many starts and joined by climbing-image elastic bands, in r²SCAN at 420 eV, in 64 sites with 2×2×2 k-points. The search then went on from its low forms and hops in 216 sites with one mean-value k-point. In all it took 98 relaxations and 68 bands in r²SCAN. r²SCAN's barrier is from single points on the deciding structures, at 520 eV with 2×2×2 k-points. HSE06's adds to each of those the change from r²SCAN to HSE06 in the 64-site cell, where both relaxed the forms and the bands. HSE06 had no search of its own. The barrier has no spin polarisation. Single points at 420 eV, with the searches' k-points, then tested the lowest form and the highest saddle against r²SCAN's triplet and, if that lay under 2.5 eV above, against a start with opposite spins. Warnings about magnetism can come from those. There is no zero-point, thermal, spin–orbit or added dispersion term.", "known_errors": "Against measured barriers of interstitials, r²SCAN missed 13 in covalent semiconductors, mostly silicon, by 0.11 eV on average (at worst 0.75 too low); 5 of H, Li and He in TiO₂, SnO₂ and In₂O₃ by 0.42 eV on average (at worst 1.15 too low); and 10 loosely measured ones, most in nitrides, by 0.43 eV on average (at worst 1.15 too low). HSE06 did about as well. None was of a halogen or in HfO₂, ZrO₂ or Al₂O₃, and a measured barrier can include trapping or be along a harder direction. The search can miss a lower form or path. A second one, with other random starts and twice the effort, moved 3 of 97 barriers by over 0.1 eV. VASP, on the same structures, came within 0.02 eV of 18 r²SCAN barriers of closed-shell defects in hosts with a gap, on average, and 0.11 at worst.", "migration_barrier_eV": {"r2SCAN": 0.71, "HSE06": 0.69}, "r2SCAN_barrier_is_for_travel": "in all three dimensions", "directions": {"about": "These are r²SCAN's as relaxed, and those by extent count from form A. Directions and planes are in the conventional cell, and stand for their equivalents, which together may span more dimensions than one path does. All but the lowest had a lighter search, and so are upper bounds.", "r2SCAN_barriers_by_extent_of_travel_eV": {"in all three dimensions": 0.7}}, "path": {"about": "Structures and energies here are r²SCAN's as relaxed, before the final single points, and energies count from form A. A letter stands for all of a form's copies by symmetry, and a hop may be taken either way. Up to five of the lowest forms are listed, with those on the path. Other atoms than those named may lie well off their sites.", "forms": {"A": {"r2SCAN_energy_eV": 0.0, "is": "Ge between the sites. Nearest to the guest are 1 Zn at 2.25 Å and 3 S at 2.59 to 2.60 Å."}, "B": {"r2SCAN_energy_eV": 0.04, "is": "Ge 0.8 Å from a site of S, with a displaced S atom 2.2 Å from it. Nearest to the guest are 1 S at 2.16 Å and 2 Zn at 2.31 to 2.34 Å."}, "C": {"r2SCAN_energy_eV": 0.08, "is": "Ge between the sites. Nearest to the guest are 1 Zn at 2.26 Å, 2 S at 2.44 to 2.45 Å and 1 Zn at 2.80 Å."}, "D": {"r2SCAN_energy_eV": 0.91, "is": "Ge 0.4 Å from a site of Zn, with a displaced Zn atom 2.4 Å from it. Nearest to the guest are 1 Zn at 2.39 Å, 3 S at 2.60 to 2.61 Å and 1 S at 2.97 Å."}, "E": {"r2SCAN_energy_eV": 1.02, "is": "Ge 0.3 Å from a site of S, with a displaced S atom 2.4 Å from it. Nearest to the guest are 4 Zn at 2.35 to 2.54 Å and 1 S at 2.38 Å."}}, "hops": [{"hop": 1, "between": ["A", "C"], "largest_moves": "Ge by 1.9 Å and Zn by 1.1 Å", "r2SCAN_energies_along_it_eV": [0.0, 0.09, 0.13, 0.48, 0.7, 0.53, 0.15, 0.08], "is_the_highest": true}, {"hop": 2, "between": ["C", "B"], "largest_moves": "Ge by 1.4 Å and S by 1.1 Å", "r2SCAN_energies_along_it_eV": [0.08, 0.14, 0.25, 0.14, 0.03]}, {"hop": 3, "between": ["B", "B"], "largest_moves": "S by 1.2 Å", "r2SCAN_energies_along_it_eV": [0.04, 0.08, 0.13, 0.08, 0.04]}], "a_sequence_of_hops_that_repeats": [1, 2, 3, 2, 1], "at_the_highest_saddle": "Nearest to the guest are 1 Zn at 2.30 Å, 1 S at 2.38 Å and 1 S at 2.61 Å."}, "r2SCAN_as_relaxed_by_sites_in_the_supercell_eV": {"64": 0.71, "216": 0.7, "64, for the larger cell's form and saddle": 0.71}, "structures": {"about": "The cells are the host's r²SCAN ones. The atoms are those within 4.5 Å of the guest, in Å from it, as r²SCAN relaxed them. The saddle needn't lie beside the lowest form.", "space_group": "F-43m (216)", "conventional_cell_ang": [[5.389, 0.0, 0.0], [0.0, 5.389, 0.0], [0.0, 0.0, 5.389]], "supercell_ang": [[0.0, -16.167, 0.0], [-16.167, 0.0, 0.0], [0.0, 0.0, -16.167]], "lowest_form": ["Ge 0.00 0.00 0.00", "Zn 1.30 1.30 1.30", "S -0.87 2.27 -0.88", "S 2.27 -0.87 -0.89", "S -0.89 -0.88 2.28", "Zn -2.08 -2.07 0.68", "Zn 0.69 -2.07 -2.09", "Zn -2.08 0.69 -2.08", "S -0.65 -3.37 -0.66", "S -3.38 -0.65 -0.66", "S -0.65 -0.65 -3.38", "Zn 3.45 -2.03 0.71", "Zn 0.71 -2.03 3.45", "Zn -2.04 3.46 0.71", "Zn -2.04 0.72 3.45", "Zn 0.72 3.46 -2.04", "Zn 3.46 0.72 -2.05", "S 2.53 2.54 2.53", "S 2.06 -3.33 2.05", "S -3.34 2.07 2.06", "S 2.06 2.07 -3.34"], "highest_saddle": ["Ge 0.00 0.00 0.00", "Zn -2.29 -0.14 -0.15", "S 0.03 1.68 1.68", "S -0.21 -1.84 -1.84", "Zn 1.16 -0.16 2.67", "Zn 1.15 2.67 -0.15", "S 2.37 1.22 -1.57", "S 2.38 -1.58 1.22", "Zn 1.05 -0.23 -2.94", "Zn 1.05 -2.94 -0.23", "Zn 3.64 -0.17 -0.17", "S -3.29 -1.63 1.24", "S -3.30 1.25 -1.64", "S -0.36 -1.50 3.84", "S -0.36 3.84 -1.50", "Zn -1.73 -2.85 2.49", "Zn -1.73 2.49 -2.85", "Zn -1.79 2.66 2.66", "S -0.37 1.15 -4.20", "S -0.37 -4.20 1.15"]}, "warnings_in_any_run_including_those_set_aside": {"cutoff_below_recommended": "The cutoff of 420 eV is below the recommended 500 eV.", "neb_end_point": "The first end point is at least 0.878 eV higher than another geometry on the same side of the energy maximum, so the barrier from this end point is underestimated.", "lost_moment": "An atom or the cell lost its initial magnetic moment."}, "run_times": ["a first look at one charge, with several r²SCAN relaxations side by side, in our DFT code (65 atoms): 650 s on 16 vCPUs (AMD EPYC).", "a stretch of the search, which is many r²SCAN relaxations and elastic bands, in our DFT code, 6 runs (65 to 217 atoms): 958 to 7,029 s each on 16 vCPUs (AMD EPYC).", "r²SCAN single point, in our DFT code, 2 runs (65 atoms): 33 to 86 s each on 16 vCPUs (AMD EPYC).", "r²SCAN single point, at the higher cutoff and on the finer mesh, in our DFT code, 4 runs (217 atoms): 252 to 319 s each on 16 vCPUs (AMD EPYC).", "relaxations in r²SCAN and then in HSE06, in our DFT code, 3 runs (65 atoms): 120 to 195 s each on 16 vCPUs (AMD EPYC).", "elastic bands in r²SCAN and then in HSE06, with their ends' relaxations, in our DFT code (65 atoms): 1,466 s on 16 vCPUs (AMD EPYC).", "HSE06 single point, in our DFT code (65 atoms): 170 s on 16 vCPUs (AMD EPYC).", "r²SCAN single points that test a closed shell against spin-polarised states, in our DFT code (217 atoms): 798 s on 16 vCPUs (AMD EPYC).", "r²SCAN and HSE06 single points that test a closed shell against spin-polarised states, in our DFT code, 2 runs (65 atoms): 1,597 to 1,698 s each on 16 vCPUs (AMD EPYC)."]}